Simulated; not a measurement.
{"formula": "BaV8O21", "space_group": "P-1", "property": "point defect", "of": {"defect": "La on Ba's site"}, "method": {"name": "HSE06 supercell at one k-point, with the atoms held where r²SCAN left them after a search in PBEsol, and corrected for its size", "program": "VASP 6.6.1, with our DFT code for the band gap and the permittivities, and pydefect 0.10.1 for the correction"}, "notes": ["Charges from +1 to −1 were calculated, in a supercell of 120 atoms whose images lie 9.2 Å apart. There, at one mean-value k-point, away from Γ, VASP relaxed eleven defect structures with PBEsol, and then, with r²SCAN, the best at each charge that the defect held. A relaxation stops, often at its first step in the second functional, once it is predicted to gain under 4 meV more in the first or 8 meV in the second, and that gain is counted. One that runs out of steps may have up to 50 meV left. The size correction (after Kumagai and Oba) uses a static permittivity of 13 to 31 by axis.", "But for a few atoms, the crystal's cell is nearly 2 copies of a smaller one. The smaller cell's bands and phonon branches are folded into this one's zone, so a gap may be direct, or a state or mode lie at Γ, only by that folding.", "Only the nearest neighbours are listed, so longer bonds may be left out.", "In such a compound of V, HSE06's gap may be too wide as well as too narrow, and the levels' depths err with it.", "The remaining notes are on the crystal's structure and ground state.", "The gap in r²SCAN is typically 20 to 30% too narrow, by our tests."], "caution": "Some of these results are doubtful; see the notes after them.", "structure": {"cell": {"a": 7.108, "b": 7.745, "c": 14.863, "alpha": 89.04, "beta": 89.86, "gamma": 76.87}, "sites": [["Ba", "2i", 0.2364, 0.053, 0.689], ["V", "2i", 0.0445, 0.8197, 0.9249], ["V", "2i", 0.083, 0.6637, 0.5214], ["V", "2i", 0.0712, 0.6195, 0.7293], ["V", "2i", 0.1568, 0.3772, 0.9275], ["V", "2i", 0.3426, 0.625, 0.0725], ["V", "2i", 0.4306, 0.3813, 0.269], ["V", "2i", 0.4117, 0.3397, 0.4762], ["V", "2i", 0.4553, 0.1803, 0.0753], ["O", "1a", 0, 0, 0], ["O", "1d", 0.5, 0, 0], ["O", "2i", 0.0249, 0.9098, 0.8264], ["O", "2i", 0.0319, 0.8154, 0.4455], ["O", "2i", 0.0639, 0.7698, 0.6242], ["O", "2i", 0.0959, 0.6111, 0.0335], ["O", "2i", 0.1071, 0.5716, 0.8587], ["O", "2i", 0.1423, 0.4236, 0.4667], ["O", "2i", 0.1325, 0.4251, 0.6878], ["O", "2i", 0.1727, 0.3335, 0.2611], ["O", "2i", 0.1913, 0.2344, 0.0492], ["O", "2i", 0.1931, 0.2236, 0.8555], ["O", "2i", 0.303, 0.7777, 0.1427], ["O", "2i", 0.3086, 0.765, 0.9514], ["O", "2i", 0.321, 0.6861, 0.7428], ["O", "2i", 0.3526, 0.5862, 0.523], ["O", "2i", 0.3907, 0.5706, 0.3123], ["O", "2i", 0.3927, 0.4274, 0.1408], ["O", "2i", 0.4026, 0.3872, 0.9652], ["O", "2i", 0.4324, 0.191, 0.5536], ["O", "2i", 0.4489, 0.2289, 0.3752], ["O", "2i", 0.4837, 0.0892, 0.1734]], "relaxed_in": "r²SCAN", "starting_structure": "a calculated one from the Materials Project"}, "values": {"host_band_gap_eV": 2.41, "stable_charges": [1, 0], "further_charges_may_be_stable": true, "transition_levels": [{"charges": "+1/0", "above_valence_band_eV": null, "below_conduction_band_eV": null}]}, "ground_state": {"method": "r²SCAN", "program": "our DFT code", "energy_above_hull_meV_per_atom": 9, "magnetic_order": "none"}, "notes_on_the_results": {"notes": ["VASP then ran HSE06 on two of the defect's structures and on the perfect cell, with the atoms held. Those are the states that were stable in r²SCAN or might become so, with any other spin that lay lowest in PBEsol but that neither of the two could hold, and the hybrid hasn't tested any other charge. The valence-band top is the perfect cell's highest level, moved by r²SCAN's step from its k-point to the true top, and the gap of 2.4 eV is HSE06's by our DFT code.", "A carrier is widely spread in the hybrid. In so small a cell its exchange with itself and the size correction then make its level too deep, so that isn't settled.", "As the Fermi level rises through the gap, the defect's charge goes from +1 to 0. (+1/0) isn't settled, and came out 2.00 eV above the valence-band top and 0.42 eV below the conduction-band bottom. No negative state was found to be stable in the gap.", "Counting from the valence-band top, the study from r²SCAN's energies, in the same gap, has (+1/0) shallow, about 0.046 eV from the conduction-band bottom by a hydrogen-like model.", "At a charge of +1, it has 9 O at 2.53 to 2.77 Å, where Ba had 9 O at 2.78 to 2.92 Å. At a charge of 0, with one unpaired electron and 65% of the atoms' spin on eight V, it has 9 O at 2.52 to 2.77 Å, where Ba had 9 O at 2.78 to 2.92 Å.", "At a charge of 0 a carrier has a wide orbital, which in so small a cell gains up to 0.08 eV too much by exchange with itself, so it may be bound that much less.", "Where La has a partly filled d or f shell, its levels are less sure, since its structures and spins come from semilocal functionals, and a hybrid too can misplace such a shell. At a charge of −1 the extra electrons spread widely from each of the search's usual starting structures that settled in PBEsol, whose conduction band lies too low. So four distorted starting structures were relaxed again at a k-point where that band lies 0.27 eV higher. None gave a settled structure with those electrons localised in the gap. A DX centre isn't ruled out."], "on_the_method": {"known_error": "Twenty donors' levels were 0.13 eV from measured ones on average, but the eight deeper than 0.1 eV were 0.3 off and the worst 1.2."}}, "run_times": {"this_property": ["Our DFT code, r²SCAN single point (60 atoms, 18 k-points): 47 s on 4 vCPUs (Intel Xeon 6975P-C).", "Our DFT code, HSE06 single point (60 atoms, 12 k-points): 5.7 min on 32 vCPUs (Intel Xeon).", "Our DFT code, r²SCAN single point with band energies (60 atoms, 24 k-points, bands at 4 k-points): 18 s on 16 vCPUs (AMD EPYC).", "Our DFT code, r²SCAN DFPT Γ-point phonons, permittivity and Born charges with their ground state (60 atoms, 32 k-points, further k-points of its own for the field's response): 32 min on 16 vCPUs (AMD EPYC).", "pydefect, finite-size charge corrections, 10 runs: 2 to 3 s each on 4 vCPUs, summing to 23 s.", "Its runs, timed or not, include those on the perfect crystal, and the semilocal search for the defect's structures."]}}